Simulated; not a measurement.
{"material": "Au(001) on MgGa₂O₄(001) (spinel structure)", "family": "metal films on oxides and halides", "design": {"metal": "Au(001)", "substrate": "MgGa2O4(001)"}, "interface": "Au(001) on MgGa₂O₄(001) (spinel structure)", "metal_structure": "fcc", "model": "A clean film on a clean face, at 0 K. It is strained to a common cell with at least six of its atoms to a layer, and never to a smaller one or a multiple of that, even where the two lattices match, so it usually meets the face at many different sites. The work of adhesion is the work to part them, or twice the metal's surface energy if that is less. The contact angle follows from it by the Young–Dupré equation.", "method": "r²SCAN+rVV10 with PAW at 450 eV, in the DFT code. The learned potential PET-MAD searched for the face's reconstruction and the film's placing, and DFT relaxed the lowest that it found, with the ceramic's lower half held and the film's outer layers rigid. There is no dipole correction. Each material's crystal and surface energy, and an insulator's band edges, were calculated once beforehand, and aren't among this design's timed runs.", "check_against_measurements": {"summary": "The work of adhesion was compared with published wetting, mostly read at second hand (Harding 1970, Ogino 1973, Li 1992, Gladkikh 2015, and others). Nearly all is of liquid drops, whose works were divided by 0.78, the median ratio of the liquids' measured tensions to the calculated surface energies. On 46 pairs, changes were 0.73 J/m² off, against 0.84 for predicting none, but changes of substrate alone were no better than predicting none, and Fe, Co and Ni on silica came out about 1 J/m² too low. So the least change is supported only for a change of metal. A single contact angle, fitted to all pairs, does better, at 0.60. Pairs that reacted in the laboratory were left out, though some are allowed here, such as Ti on MgO. The angle was not scored, and the height and the barrier are unchecked. Three pairs that were found later, on Y₂O₃ and BaTiO₃, were missed by 0.4 to 0.6 J/m², and leave those figures nearly as they are. Only 16 of the listed crystals were compared, so the rest are unchecked, as are films of Sb, Bi and compounds.", "properties": {"work of adhesion": {"bar": "missed, with an error in a change of 0.73 J/m² where at most 0.45 was allowed, and 73% of signs right where 80% were needed", "least_change_taken_as_resolved": "0.8 J/m²"}}, "failed": {"a work of adhesion's change between two substrates": "an error in a change of 0.68 J/m², against a bar of 0.45 and 0.60 for predicting no change"}}, "warnings": ["This face is polar, so half of its outermost plane was moved to the slab's other side. A real one may be compensated otherwise."], "work_of_adhesion_J_per_m2": 0.82, "work_to_part_J_per_m2": 0.82, "work_to_part_before_sides_relax_J_per_m2": 0.86, "work_to_part_by_PET_MAD_J_per_m2": 0.37, "contact_angle_degrees": 114, "metal_surface_energy_J_per_m2": 1.39, "ceramic_surface_energy_mean_of_both_faces_J_per_m2": 1.37, "first_layer_above_highest_ceramic_atom_angstrom": 2.58, "first_layer_to_nearest_ceramic_atom": {"Au–Mg": {"least_angstrom": 3.34, "mean_angstrom": 3.53}, "Au–O": {"least_angstrom": 2.58, "mean_angstrom": 2.68}, "Au–Ga": {"least_angstrom": 3.35, "mean_angstrom": 3.41}}, "in_the_top_angstrom_of_a_cell_of_the_bare_face": "8 O, 3 Mg and 4 Ga", "area_angstrom2": 69.2, "film_principal_strains": [0.0146, 0.0146], "angle_as_laid_between_film_shortest_in_plane_bond_and_face_shortest_repeat_degrees": 45.0, "k_mesh": [3, 3, 1], "electron_barrier_with_HSE06_edges_eV": 1.45, "ceramic_HSE06_gap_on_its_mesh_eV": 5.2, "barrier_range_over_the_middle_atoms_eV": 0.37, "barrier_definition": "The bulk's HSE06 conduction edge, lined up on the electrostatic potential at the slab's middle atoms, less the slab's r²SCAN+rVV10 Fermi level. The range is the span of those atoms' line-ups. That span is between single sites of a thin, relaxed slab, and isn't the mean's error. In 173 test designs the innermost atoms alone moved the mean by at most about 0.25 eV.", "bulk_HSE06_and_r2SCAN_edges_seconds_on_16_CPUs": 27, "registry": "Every atom of the first layer ends atop one O of the ceramic, within 0.35 Å sideways.", "structure_relaxed_by_PET_MAD": {"cell_angstrom": [[5.883, 5.883, 0.0], [-5.883, 5.883, 0.0], [0.0, 0.0, 26.293]], "elements": ["Mg", "O", "O", "O", "O", "Ga", "Ga", "Ga", "Ga", "O", "O", "O", "O", "Mg", "Mg", "O", "O", "O", "O", "Ga", "Ga", "Ga", "Ga", "O", "O", "O", "O", "Mg", "Mg", "O", "O", "O", "O", "Ga", "Ga", "Ga", "Ga", "O", "O", "O", "O", "Mg", "Mg", "O", "O", "O", "O", "Ga", "Ga", "Ga", "Ga", "O", "O", "O", "O", "Mg", "Au", "Au", "Au", "Au", "Au", "Au", "Au", "Au", "Au", "Au", "Au", "Au", "Au", "Au", "Au", "Au", "Au", "Au", "Au", "Au", "Au", "Au", "Au", "Au", "Au", "Au", "Au", "Au", "Au", "Au", "Au", "Au"], "positions_angstrom": [[-1.439, 1.466, 5.757], [0.004, 5.614, 5.52], [-0.006, 11.727, 5.5], [0.004, 2.979, 5.5], [-0.006, 9.092, 5.522], [-1.426, 10.294, 5.784], [-1.409, 4.402, 5.764], [1.422, 4.412, 5.784], [1.407, 10.305, 5.764], [3.06, 5.731, 5.735], [-3.066, 5.73, 5.709], [2.822, 3.096, 5.731], [-2.819, 3.093, 5.712], [1.44, 1.476, 5.753], [-0.002, 7.354, 6.497], [1.621, 4.428, 7.716], [-4.273, 4.397, 7.688], [4.261, 4.395, 7.716], [-1.611, 4.428, 7.688], [-2.91, 8.828, 7.816], [2.905, 8.835, 7.774], [-2.906, 5.873, 7.773], [2.908, 5.879, 7.814], [-1.558, 7.348, 7.798], [4.197, 7.361, 7.781], [-4.199, 7.348, 7.779], [1.556, 7.36, 7.799], [-0.0, 10.296, 8.787], [-0.0, 4.412, 8.787], [-2.936, 8.607, 9.816], [2.936, 8.732, 9.771], [-2.935, 5.975, 9.772], [2.936, 6.102, 9.817], [-4.417, 7.327, 9.732], [1.459, 7.382, 9.774], [-1.46, 7.325, 9.773], [-1.466, 1.497, 9.732], [-0.018, 2.79, 9.884], [0.018, 8.686, 9.914], [0.02, 0.149, 9.886], [-0.019, 6.021, 9.916], [2.947, 5.89, 11.882], [-2.942, 4.411, 11.016], [-1.319, 7.46, 11.875], [-1.315, 1.372, 11.856], [1.317, 1.573, 11.859], [1.315, 7.253, 11.877], [0.026, 11.744, 11.827], [-0.019, 5.849, 11.851], [-0.023, 2.966, 11.822], [0.018, 8.863, 11.845], [1.406, 4.41, 12.059], [1.237, 10.302, 12.054], [-1.403, 10.302, 12.056], [-1.234, 4.407, 12.046], [2.937, 2.939, 11.878], [1.568, 16.043, 14.668], [1.569, 13.103, 14.67], [-1.37, 18.975, 14.67], [-1.394, 16.046, 14.664], [-1.38, 13.114, 14.675], [4.513, 16.037, 14.67], [-4.301, 16.05, 14.655], [1.578, 18.995, 14.674], [3.029, 17.524, 16.687], [3.029, 14.589, 16.685], [0.086, 20.474, 16.685], [0.088, 17.526, 16.687], [0.086, 14.592, 16.687], [0.086, 11.642, 16.685], [-2.857, 17.528, 16.684], [-2.858, 14.595, 16.686], [1.55, 16.069, 18.743], [1.55, 13.127, 18.743], [-1.392, 19.01, 18.743], [-1.392, 16.069, 18.743], [-1.392, 13.127, 18.743], [4.491, 16.069, 18.743], [-4.333, 16.069, 18.743], [1.55, 19.01, 18.743], [3.021, 17.54, 20.793], [3.021, 14.598, 20.793], [0.079, 20.481, 20.793], [0.079, 17.54, 20.793], [0.079, 14.598, 20.793], [0.079, 11.656, 20.793], [-2.863, 17.54, 20.793], [-2.863, 14.598, 20.793]]}, "structure_relaxed_by_DFT": {"cell_angstrom": [[5.883, 5.883, 0.0], [-5.883, 5.883, 0.0], [0.0, 0.0, 26.293]], "elements": ["Mg", "O", "O", "O", "O", "Ga", "Ga", "Ga", "Ga", "O", "O", "O", "O", "Mg", "Mg", "O", "O", "O", "O", "Ga", "Ga", "Ga", "Ga", "O", "O", "O", "O", "Mg", "Mg", "O", "O", "O", "O", "Ga", "Ga", "Ga", "Ga", "O", "O", "O", "O", "Mg", "Mg", "O", "O", "O", "O", "Ga", "Ga", "Ga", "Ga", "O", "O", "O", "O", "Mg", "Au", "Au", "Au", "Au", "Au", "Au", "Au", "Au", "Au", "Au", "Au", "Au", "Au", "Au", "Au", "Au", "Au", "Au", "Au", "Au", "Au", "Au", "Au", "Au", "Au", "Au", "Au", "Au", "Au", "Au", "Au", "Au"], "positions_angstrom": [[-1.439, 1.466, 5.757], [0.004, 5.614, 5.52], [-0.006, 11.727, 5.5], [0.004, 2.979, 5.5], [-0.006, 9.092, 5.522], [-1.426, 10.294, 5.784], [-1.409, 4.402, 5.764], [1.422, 4.412, 5.784], [1.407, 10.305, 5.764], [3.06, 5.731, 5.735], [-3.066, 5.73, 5.709], [2.822, 3.096, 5.731], [-2.819, 3.093, 5.712], [1.44, 1.476, 5.753], [-0.002, 7.354, 6.497], [1.621, 4.428, 7.716], [-4.273, 4.397, 7.688], [4.261, 4.395, 7.716], [-1.611, 4.428, 7.688], [-2.91, 8.828, 7.816], [2.905, 8.835, 7.774], [-2.906, 5.873, 7.773], [2.908, 5.879, 7.814], [-1.558, 7.348, 7.798], [4.197, 7.361, 7.781], [-4.199, 7.348, 7.779], [1.556, 7.36, 7.799], [0.0, 10.296, 8.787], [0.0, 4.412, 8.787], [-2.936, 8.611, 9.797], [2.935, 8.734, 9.756], [-2.935, 5.972, 9.756], [2.935, 6.095, 9.797], [-4.418, 7.326, 9.739], [1.458, 7.382, 9.779], [-1.458, 7.324, 9.779], [-1.464, 1.496, 9.739], [-0.018, 2.792, 9.863], [0.019, 8.688, 9.893], [0.021, 0.146, 9.867], [-0.018, 6.019, 9.896], [2.947, 5.884, 11.856], [-2.941, 4.411, 11.006], [-1.324, 7.458, 11.834], [-1.321, 1.371, 11.814], [1.323, 1.572, 11.818], [1.322, 7.254, 11.837], [0.022, 11.74, 11.812], [-0.015, 5.847, 11.836], [-0.018, 2.968, 11.805], [0.016, 8.863, 11.829], [1.414, 4.409, 12.007], [1.232, 10.301, 12.006], [-1.411, 10.299, 12.003], [-1.228, 4.405, 12.0], [2.939, 2.942, 11.853], [1.554, 16.055, 14.576], [1.542, 13.12, 14.583], [-1.386, 18.994, 14.585], [-1.412, 16.057, 14.587], [-1.394, 13.118, 14.588], [4.484, 16.051, 14.575], [-4.325, 16.059, 14.583], [1.553, 18.999, 14.591], [3.017, 17.53, 16.543], [3.016, 14.593, 16.54], [0.074, 20.482, 16.544], [0.074, 17.528, 16.545], [0.074, 14.599, 16.545], [0.075, 11.646, 16.544], [-2.87, 17.535, 16.542], [-2.868, 14.597, 16.545], [1.544, 16.066, 18.532], [1.544, 13.124, 18.532], [-1.398, 19.007, 18.532], [-1.398, 16.066, 18.532], [-1.398, 13.124, 18.532], [4.486, 16.066, 18.532], [-4.339, 16.066, 18.532], [1.544, 19.007, 18.532], [3.015, 17.536, 20.582], [3.015, 14.595, 20.582], [0.073, 20.478, 20.582], [0.073, 17.536, 20.582], [0.073, 14.595, 20.582], [0.073, 11.653, 20.582], [-2.868, 17.536, 20.582], [-2.868, 14.595, 20.582]]}, "run_times": ["search of a film's placings with PET-MAD (88 atoms): 54 s on 16 vCPUs (AMD EPYC).", "r²SCAN+rVV10 relaxation of a slab, 5 runs (32 to 88 atoms): 28 to 153 s each on 16 vCPUs (AMD EPYC, Intel Xeon).", "r²SCAN+rVV10 levels of a slab (88 atoms): 46 s on 16 vCPUs (AMD EPYC)."]}